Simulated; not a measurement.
{"formula": "Ti2Nb2C3", "space_group": "C2/m", "property": "orbital make-up of the electronic states", "method": {"name": "r²SCAN, with Löwdin's projections of the states", "program": "our DFT code", "known_error": "In our tests on 61 crystals, our DFT code and VASP agreed within 0.05 eV on a centre and 1 point on a share nine times in ten, but another choice of orbitals often changes a share by 10 to 60% of itself, and typically moves a centre by 0.1 eV, or by 0.3 for an early metal's d and 0.7 for a metal's p."}, "notes": ["Our DFT code projects the states on free atoms' orbitals, made orthogonal by Löwdin's method, and our own script averages over energy, so counts and shares are approximate.", "A shell's centre is the mean energy of the middle 80% of its filled states, over all its element's atoms, and its marks are the means around their 10% and 90% points. Its count includes its share of the bonds, so a formally empty shell has one too.", "Energies are from the Fermi level, and states are counted down to −17 eV. A shell may have gaps between its marks, so its centre is a mean and needn't be a level. Weight in a distant band can pull a mark far out, and the centre too.", "Densities of states are of both spins, and are converged to about 5%, except beside narrow peaks and in dips. Those at the Fermi level are averaged over about 0.1 eV, so beside a steep edge they take in its tail.", "The rest of the states lies in shells that aren't named, such as most elements' outer s, or in no orbital, as between the atoms. Most metals' empty p shells aren't projected on, so their neighbours' counts and shares take in part of that weight."], "structure": {"cell": {"a": 10.194, "b": 3.116, "c": 5.384, "beta": 99.59}, "sites": [["Ti", "4i", 0.3736, 0, 0.1106], ["Nb", "4i", 0.1313, 0, 0.3661], ["C", "2a", 0, 0, 0], ["C", "4i", 0.2501, 0, 0.7535]], "relaxed_in": "r²SCAN", "starting_structure": "a calculated one from the Alexandria database"}, "values": {"filled_shells": {"Ti 3d": {"electrons_per_atom": 2.8, "centre_eV": -2.85, "lower_mark_eV": null, "upper_mark_eV": -0.6}, "Nb 4d": {"electrons_per_atom": 4.0, "centre_eV": -3.21, "lower_mark_eV": null, "upper_mark_eV": -0.6}, "C 2p": {"electrons_per_atom": 3.3, "centre_eV": -3.82, "lower_mark_eV": -5.5, "upper_mark_eV": -2.2}}, "states_at_the_fermi_level_per_eV_per_atom": 0.32, "mean_states_per_eV_per_atom_in_ranges_from_the_fermi_level": {"−1.5 to 0 eV": 0.42, "−0.3 to 0 eV": 0.39, "0 to 0.3 eV": 0.36, "0 to 1.5 eV": 0.39}, "shares_at_the_fermi_level_percent": {"Nb 4d": 54, "Ti 3d": 33, "C 2p": 9, "the rest": 4}, "states_at_the_fermi_level_per_eV_per_atom_of_its_element": {"Ti 3d": 0.37, "Nb 4d": 0.6, "C 2p": 0.07}}, "ground_state": {"method": "r²SCAN", "program": "our DFT code", "energy_above_hull_meV_per_atom": 11, "magnetic_order": "none"}, "notes_on_the_results": {"notes": ["Part of Ti 3d lies far down, among the s bands, which pull its lower mark down to −7.6 eV, so that isn't given as a value.", "Part of Nb 4d lies far down, among the s bands, which pull its lower mark down to −8.3 eV, so that isn't given as a value.", "Within 1.5 eV of the Fermi level the density of states, per eV and atom and averaged over about 0.1 eV, is highest (0.70) at −1.45 eV. It stays above half of that from −1.88 to −1.07 eV. Within 1.5 eV of the Fermi level it is lowest (0.31) at +0.05 eV."]}, "run_times": {"this_property": ["Our DFT code, r²SCAN single point with density of states (7 atoms, 1,008 k-points, 6,292-point k-mesh for the density of states): 30 s on 16 vCPUs (AMD EPYC)."]}}